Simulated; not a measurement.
{"formula": "ScCrC2", "space_group": "P6_3/mmc", "property": "surface energy and work function", "of": {"face": "(0 0 0 1)", "termination": "half a plane of Sc, with C at 1.49 Å beneath it as cut"}, "method": {"name": "r²SCAN on a slab", "program": "dft", "known_error": "In our r²SCAN tests on four faces of Fe and Ni, work functions were 0.25 to 1.0 eV too low, and Fe's mean surface energy matched measurement; other magnets' are untested."}, "notes": ["The slab was started in the crystal's magnetic order, and no other was tried at the face.", "The surface stress is rough: in our test on one face of a metal, it went from 0.8 to 1.9 N/m with the mesh and the thickness.", "The moments are sizes, for each element's outermost atoms, however deep those lie. Each is within a sphere whose radius is about 0.4 of its atom's shortest bond, so a change in that bond at the face changes the value by that alone.", "The cut leaves half of one plane on each side, and a face that ends in a whole plane can have very different values.", "The cut breaks 32.5 Sc–C (2.40 to 2.41 Å), 32.5 Sc–Cr (2.93 to 2.94 Å) and 10.8 Sc–Sc (3.27 Å) bonds per nm², for the two new faces together.", "The slab is bare and stoichiometric. A learned potential (PET-OMat) chose its cut and starting positions, from which r²SCAN relaxed it. A reconstruction may have been missed, and no other thickness was tried.", "The remaining notes are on the crystal's structure and ground state.", "r²SCAN puts the magnetic metals Cr, Fe and Co too low in energy beside many of their compounds, so one that has been made can seem unstable, most of all where that element is among its competing phases.", "r²SCAN can give a metal moments that are too large, or that the real one lacks, and can choose the wrong order."], "values": {"surface_energy_J_per_m2": 2.61, "work_function_eV": 3.37, "tensile_surface_stress_averaged_over_directions_N_per_m": 3.5, "outer_atoms_move_out_from_slab_middle_A": {"Sc": 0.0}, "moment_within_spheres_of_topmost_atoms_μB": {"Cr": {"least": 1.16, "greatest": 1.76}}, "their_moment_within_spheres_in_the_crystal_μB": {"Cr": 1.2}}, "structure": {"cell": {"a": 3.266, "c": 9.005}, "sites": [["Sc", "2a", 0, 0, 0], ["Cr", "2c", "1/3", "2/3", 0.25], ["C", "4f", "1/3", "2/3", 0.6652]], "relaxed_in": "r²SCAN", "starting_structure": "a calculated one from the Materials Project", "slab": {"atoms": 64, "thickness_A": 18.0, "surface_cell": {"a": 3.27, "b": 11.31, "gamma": 90.0}}}, "ground_state": {"method": "r²SCAN", "program": "dft", "energy_above_hull_meV_per_atom": 1, "magnetic_order": "antiferromagnetic"}, "notes_on_the_results": {"notes": ["Another cut of this face gives 2.86 J/m², as the mean of its two sides."]}, "run_times": {"this_property": ["The learned potential PET-OMat, first guess at the structure, which DFT may not use (16 atoms): 10 s on 4 vCPUs (AMD EPYC).", "The learned potential PET-OMat, screening and relaxations of candidate slabs, 4 runs: from 97 s (at most 96 atoms, 1 face) to 3.0 min (at most 169 atoms, 4 faces) on 16 vCPUs (AMD EPYC), summing to 9.1 min.", "r²SCAN relaxation in a fixed cell, 3 runs (spin-polarised, cell with vacuum): from 48 s (32 atoms, 48 k-points, 5 steps) to 7.9 min (48 atoms, 48 k-points, 9 steps) on 16 vCPUs, summing to 10 min.", "r²SCAN relaxation in a fixed cell (64 atoms, 48 k-points, spin-polarised, cell with vacuum, 7 steps): 16 s on one H100 GPU.", "r²SCAN single point, 5 runs (spin-polarised): from 39 s (16 atoms, 1,428 k-points) to 4.5 min (64 atoms, 85 k-points, cell with vacuum) on 16 vCPUs, summing to 14 min.", "r²SCAN single point, 3 runs (spin-polarised): from 72 s (16 atoms, 1,360 k-points) to 11 min (32 atoms, 102 k-points, cell with vacuum) on 4 vCPUs (AMD EPYC), summing to 19 min.", "Together these used 10 vCPU-hours and 16 s of an H100.", "These runs were for 4 cuts of its faces together."]}}